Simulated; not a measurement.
{"title": "A matched pair for the selective deposition of HfO₂: HfCl₄, with no inhibitor, on hydroxylated Si and on SiO₂", "precursor": "HfCl₄ [hafnium tetrachloride]", "series": ["Selective deposition: HfCl₄ [hafnium tetrachloride], with no inhibitor, on two surfaces. The first is each member in turn, and the second is amorphous SiO₂ with 4.1 OH per nm²", "Selective deposition: each precursor, with no inhibitor, on two surfaces. The first is Si(100)-(2×1), with one OH and one H on each dimer, and every OH on the same side of the row, and the second is amorphous SiO₂ with 4.1 OH per nm²"], "method": "Plane-wave PAW DFT, on periodic slabs. Learned potentials quenched any glass and proposed the poses and paths, and r²SCAN+rVV10 refined the lowest, so it gives the structures, bond lengths and charges. The other functionals' energies are single points on those structures, with hybrids only where the slab has a gap. A lower pose or path may exist, and only a few sorts of first reaction were searched.", "known_errors": "Such calculations failed our test of whether they predict a measured selectivity. A kinetic rule, which we fixed beforehand, turned their energies into a call of growth on one surface, on the other, or with no selectivity. It was right for 22 of 50 published cases (44%), where always saying “no selectivity” is right for 25. Of the 25 selective cases it got 6 and had 3 backwards, and it called 9 of the other 25 selective. Where all the functionals agreed it was right for 19 of 38. On 24 further cases it got 11, as does that same guess. This tests the slabs, the energies and that rule together, and says nothing of any one energy's accuracy. The simpler comparisons of rates that are given here weren't tested themselves, and neither they nor the methods' agreement should be read as a forecast of whether or where a film grows. Each surface is one small, ideal patch, which is taken to stay as it is. A rate is that of the most reactive site that was found, however scarce, so a face with few such sites can seem as reactive as one with many. Steps, grain boundaries, dirt, later reactions, the precursor's decomposition in the gas and the growth of nuclei are left out, so a ratio of first steps' rates isn't a film's selectivity. This method's transition states missed our check against measurements: r²SCAN+rVV10 put 18 of 19, mostly of small molecules on silicon and metals, lower against the gas than experiments do, and was off by 0.38 eV on average (76% of their mean size, or 3.7 decades in a rate at 250 °C), and rev-vdW-DF2 by 0.30 eV (59%). A second check judged r²SCAN+rVV10's mean errors by pass marks that we fixed beforehand. Its measurements are mostly of small molecules, and its desorptions mostly of weakly bound ones, near 200 K. The 55 free-energy barriers to desorption from metals were 22% off, mostly too high, which passes, but is no better than guessing one value for all (rev-vdW-DF2 was 30% off, mostly too low, and misses). Without Au and Ag r²SCAN+rVV10's error is 32%, which would miss. The 31 on bare oxides and graphite were 18% off, which passes (rev-vdW-DF2 was 29% off, and misses). The 20 prefactors of desorption were 1.5 decades off, mostly too high, which only just passes, but is no better than guessing one value for all. The 16 free-energy barriers to a first reaction on metals were 26% off, mostly too low, which misses (rev-vdW-DF2 was 26% off, mostly too low, and misses). The 14 free-energy barriers to a layer's decomposition on metals were 51% off, mostly too high, which misses, and is no better than guessing one value for all (rev-vdW-DF2 was 50% off, and misses). The worst was four times too high, in a perfect layer that left its fragments no free site, and 3 more layers gave no value. The 10 chances that a precursor reacts at a collision were 4.2 decades off, too high in 8, which misses, and is no better than guessing one value for all (rev-vdW-DF2 was 4.0 decades off, too high in 8, and misses). About half of those references are our estimates from the dose that saturates a face, whereas the calculation is for its best site. The 12 chances that H₂ or CH₄ reacts at a collision with a metal were 1.6 decades off, too high in 12, which passes (rev-vdW-DF2 was 1.0 decades off, too high in 10, and passes). The 43 full layers' densities were 27% off, which misses. On metals the outcome was right for 42 of 43 molecules that react on heating, and 18 of 27 that leave whole, which misses. Another 5 of its slowest cases hadn't ended. No rate was checked for a precursor of Mo, Ru or Hf, on a native oxide, or for any precursor on a layer. The SiO₂ slab isn't in its lowest form. The values here count from the slab as it was prepared, unless they say otherwise.", "definitions": "Energies are electronic ones, in eV, with no zero-point term. A binding energy, a top and a reaction energy count from the surface and the molecule apart, and are negative where they lie lower. A reaction's top is its highest saddle, or what stands in for one, and its products may lie higher still. Its barrier is that top above the whole molecule's bound state, as it's given. No barrier was searched between that state and the gas or a path's start, so the desorption barrier is taken as the binding's size. A reaction's values are those of the site where its path was followed, and its product may lie lower at another. A table of the fastest reaction's rates takes each method's own fastest at each temperature. A star marks what is bound to the surface, and ·H a molecule or ligand that has taken up a hydrogen.", "rates": {"about": "Rates are by transition-state theory, from each named method's energies on r²SCAN+rVV10's structures, with a value for each temperature. The spread is the range of the methods' logarithms. rev-vdW-DF2 and optB88-vdW are close kin, so their agreement shows little. Gases are ideal, with their translation, rigid rotation, symmetry number and spin. Calculated vibrations are r²SCAN+rVV10's harmonic ones, of the whole molecule and of the surface's light atoms that it engages. A small imaginary one counts as real, and any under 50 cm⁻¹ is raised to that. Every site is taken to cover 0.2 nm², to match the calculated one, to ignore its neighbours and to trap each molecule that strikes it while it's empty. Desorption follows from that by detailed balance. “At once” marks a constant over kT/h, about 10¹³ s⁻¹, where this theory fails and no spread is given. A reaction's rate is how fast an unreacted site is converted for good, if that were its only reaction. A product can fall back until its by-product leaves, or until a further step uses it up, which is assumed to take a second. Only the time that a site spends unreacted is counted, so a rate can exceed that step's. The rate includes the wait for a molecule, so it can't exceed the collisions, and methods that all reach that limit may still differ on the barrier. Tunnelling, other conformers and a weakly bound molecule's free gliding are left out, so the spread isn't the whole error. These are single steps on an ideal face, and not rates of growth.", "celsius": [150, 250, 350], "pressures_Pa": {"precursor": 10}}, "surfaces": {"hydroxylated Si": {"is": "Si(100)-(2×1), with one OH and one H on each dimer, and every OH on the same side of the row", "slab's_band_edges_from_the_vacuum_eV": {"r²SCAN+rVV10": {"highest_filled": -4.92, "lowest_empty": -3.38}, "HSE06-D3(BJ)": {"highest_filled": -5.22, "lowest_empty": -3.23}}}, "SiO₂": {"is": "amorphous SiO₂ with 4.1 OH per nm²", "note": "This is one patch of 1.5 nm² of one glass, whose sites differ from each other and from other patches'. It has strained small rings, and hollows about 5 Å deep.", "slab's_band_edges_from_the_vacuum_eV": {"r²SCAN+rVV10": {"highest_filled": -8.15, "lowest_empty": -1.93}, "HSE06-D3(BJ)": {"highest_filled": -9.09, "lowest_empty": -1.75}}}}, "precursor_on_the_clean_surfaces": {"hydroxylated Si": {"cell": "1.18 nm², 84 atoms before the gas, 2×2 k-points and 540 eV", "whole_molecule": {"held_by": "2 bonds between its Hf and the face's O and 2 hydrogen bonds between its Cl and the face's H", "shortest_distances_Å": {"its Hf to the face's O": 2.37, "its Cl to the face's H": 2.44}, "its_most_stretched_bond": "Hf–Cl, by 5%", "binding_energy_eV": {"r²SCAN+rVV10": -1.25, "rev-vdW-DF2": -1.05, "optB88-vdW": -1.22, "HSE06-D3(BJ)": -1.36, "ωB97M-V": -1.44, "spread": "0.39 eV (31%)"}, "vibrations": "calculated", "desorption": {"log10_prefactor_per_second_at_250_C": 17.6, "log10_rate_constant_per_second": {"r²SCAN+rVV10": [4.0, 6.6, 8.3], "rev-vdW-DF2": [6.4, 8.5, 10.0], "optB88-vdW": [4.3, 6.9, 8.6], "HSE06-D3(BJ)": [2.6, 5.5, 7.4], "ωB97M-V": [1.7, 4.8, 6.8], "spread": [4.7, 3.7, 3.2]}}}, "fastest_reaction_by_r²SCAN+rVV10_at_250_C": {"equation": "O–H* + HfCl₄ → O–HfCl₃* + HCl", "sort": "exchange of its Cl with the face's O–H", "lengths_at_its_top_Å": {"O–H, parting": 1.63, "H–Cl, forming": 1.35, "Hf–O, forming": 2.04}, "barrier_eV": {"r²SCAN+rVV10": 0.68, "rev-vdW-DF2": 0.6, "optB88-vdW": 0.62, "HSE06-D3(BJ)": 0.73, "ωB97M-V": 0.8, "spread": "0.20 eV (29%)"}, "top_eV": {"r²SCAN+rVV10": -0.57, "rev-vdW-DF2": -0.44, "optB88-vdW": -0.6, "HSE06-D3(BJ)": -0.64, "ωB97M-V": -0.64, "spread": "0.20 eV (35%)"}, "reaction_energy_with_the_by_product_in_the_gas_eV": {"r²SCAN+rVV10": -0.49, "rev-vdW-DF2": -0.44, "optB88-vdW": -0.55, "HSE06-D3(BJ)": -0.62, "ωB97M-V": -0.61, "spread": "0.18 eV (37%)"}, "desorption_barrier_of_the_by_product_eV": {"r²SCAN+rVV10": 0.2, "rev-vdW-DF2": 0.13, "optB88-vdW": 0.18, "HSE06-D3(BJ)": 0.15, "ωB97M-V": 0.17, "spread": "0.07 eV (35%)"}, "vibrations": "calculated", "log10_prefactor_per_second_at_250_C": 12.5}, "log10_rate_of_the_fastest_reaction_per_site_per_second": {"r²SCAN+rVV10": [4.1, 4.0, 3.5], "rev-vdW-DF2": [3.9, 3.2, 2.6], "optB88-vdW": [4.1, 4.0, 3.6], "HSE06-D3(BJ)": [4.1, 4.1, 3.8], "ωB97M-V": [3.9, 4.1, 3.8], "spread": [0.2, 0.9, 1.2]}}, "SiO₂": {"cell": "1.45 nm², 101 atoms before the gas, 1×1 k-points and 540 eV", "whole_molecule": {"held_by": "2 bonds between its Hf and the face's O and 2 hydrogen bonds between its Cl and the face's H", "shortest_distances_Å": {"its Hf to the face's O": 2.32, "its Cl to the face's H": 2.36}, "its_most_stretched_bond": "Hf–Cl, by 6%", "bader_charge_of_the_bound_molecule_e": -0.04, "binding_energy_eV": {"r²SCAN+rVV10": -1.32, "rev-vdW-DF2": -1.03, "optB88-vdW": -1.28, "HSE06-D3(BJ)": -1.36, "ωB97M-V": -1.44, "spread": "0.41 eV (31%)"}, "vibrations": "calculated", "desorption": {"log10_prefactor_per_second_at_250_C": 17.4, "log10_rate_constant_per_second": {"r²SCAN+rVV10": [3.0, 5.7, 7.6], "rev-vdW-DF2": [6.4, 8.5, 9.9], "optB88-vdW": [3.5, 6.2, 8.0], "HSE06-D3(BJ)": [2.5, 5.4, 7.3], "ωB97M-V": [1.6, 4.6, 6.7], "spread": [4.8, 3.9, 3.2]}}}, "fastest_reaction_by_r²SCAN+rVV10_at_250_C": {"equation": "O–H* + HfCl₄ → O–HfCl₃* + HCl", "sort": "exchange of its Cl with the face's O–H", "lengths_at_its_top_Å": {"O–H, parting": 1.39, "H–Cl, forming": 1.43, "Hf–O, forming": 2.1}, "barrier_eV": {"r²SCAN+rVV10": 0.59, "rev-vdW-DF2": 0.57, "optB88-vdW": 0.59, "HSE06-D3(BJ)": 0.63, "ωB97M-V": 0.72, "spread": "0.15 eV (25%)"}, "top_eV": {"r²SCAN+rVV10": -0.73, "rev-vdW-DF2": -0.47, "optB88-vdW": -0.69, "HSE06-D3(BJ)": -0.73, "ωB97M-V": -0.72, "spread": "0.26 eV (36%)"}, "reaction_energy_with_the_by_product_in_the_gas_eV": {"r²SCAN+rVV10": -0.56, "rev-vdW-DF2": -0.43, "optB88-vdW": -0.59, "HSE06-D3(BJ)": -0.66, "ωB97M-V": -0.67, "spread": "0.24 eV (43%)"}, "desorption_barrier_of_the_by_product_eV": {"r²SCAN+rVV10": 0.5, "rev-vdW-DF2": 0.4, "optB88-vdW": 0.49, "HSE06-D3(BJ)": 0.43, "ωB97M-V": 0.49, "spread": "0.10 eV (20%)"}, "vibrations": "calculated", "log10_prefactor_per_second_at_250_C": 12.5}, "log10_rate_of_the_fastest_reaction_per_site_per_second": {"r²SCAN+rVV10": [4.2, 4.1, 4.0], "rev-vdW-DF2": [4.1, 3.7, 3.1], "optB88-vdW": [4.2, 4.1, 4.0], "HSE06-D3(BJ)": [4.2, 4.1, 4.0], "ωB97M-V": [4.1, 4.1, 4.0], "spread": [0.1, 0.4, 0.9]}}}, "comparison": {"about": "These are calculated steps on ideal slabs, and no forecast of whether or where a film grows, even where the methods agree. A rule that we built on such steps called 22 of 50 published cases of selective deposition rightly (44%), where always saying “no selectivity” gets 25. What follows comes from the same states as the rates above. The precursor's uptake is how often an empty site gains it for at least a second. Where the bound molecule stays that long, every collision is assumed to count, less any that a calculated saddle before that state turns back. Otherwise it's the collisions times the chance of its likeliest reaction that leaves its central atom there. It has a range where a product can fall back or carry that atom off, or where the whole molecule, if it ignored its neighbours, would fill most sites but leaves within a second, as the further step that uses that state up takes a second or no time. Where r²SCAN+rVV10 has a by-product leave within that second, its calculated exit is the further step, and gives no range.", "log10_of_the_precursor's_uptake_on_hydroxylated Si_over_that_on_SiO₂": {"r²SCAN+rVV10": [0.0, -0.1, -0.6], "rev-vdW-DF2": [-0.2, -0.4, -0.5], "optB88-vdW": [0.0, -0.1, -0.4], "HSE06-D3(BJ)": [0.0, 0.0, -0.2], "ωB97M-V": [0.0, 0.0, -0.2], "spread": [0.2, 0.4, 0.4]}, "at_250_C": "By r²SCAN+rVV10, on hydroxylated Si the precursor is taken up by reacting (O–H* + HfCl₄ → O–HfCl₃* + HCl), at about 10^4 s⁻¹. On SiO₂ the precursor is taken up by reacting (O–H* + HfCl₄ → O–HfCl₃* + HCl), at about 10^4 s⁻¹. Its calculated uptake is within tenfold on the two by all 5 methods. It's over 1 s⁻¹ on both by all 5 methods."}, "run_times": {"about": "Measured hours of all the calculations that this pair draws on, most of which other records share. A card is a GPU.", "programs": ["dft", "dft", "PET-MAD-S 1.6.0", "simple-dftd3 1.7"], "r²SCAN+rVV10": {"core_hours": 66.22}, "rev-vdW-DF2": {"core_hours": 3.34}, "optB88-vdW": {"core_hours": 4.19}, "HSE06-D3(BJ)": {"core_hours": 12.09, "card_hours": 0.02}, "ωB97M-V": {"core_hours": 82.75, "card_hours": 0.05}, "searches, and other runs": {"core_hours": 73.94, "card_hours": 0.07}}}